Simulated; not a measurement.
{"formula": "Mg2MnReN4", "space_group": "I-42m", "property": "relaxed structure and formation energy", "method": {"name": "r²SCAN", "program": "dft", "known_error": "On magnetic metals in our tests, it missed measured formation enthalpies by 0.08 eV per atom and volumes by 2% on average. Its competing phases and elements may have used any of our builds. Put on one zero, their energies agreed within 0.13 meV per atom in nine of ten, but about one magnetic run in fifty ended in another state."}, "notes": ["A learned potential took the relaxation's first steps, and DFT finished it. No distortion of lower symmetry was looked for, except any that an order of spins or orbitals brings, so the crystal may be unstable against one.", "The values with spin–orbit coupling rest on a further run, with no atom moved and the spins started along c. All the others leave it out.", "The hull is built from a list of measured and predicted phases of these elements, in the same method. Most of those were relaxed by a learned potential and then loosely by DFT, which in a few left the potential's cell as it was.", "In our tests the cohesive energies of 22 transition metals missed by 0.4 eV per atom on average, and a compound carries its elements' errors in proportion.", "The states at the Fermi level are averaged over about 0.1 eV.", "Our list of phases has no other structure of this formula, so none was compared.", "r²SCAN can give a metal moments that are too large, or that the real one lacks, and can choose the wrong order."], "caution": "Some of these results are doubtful; see the notes after them.", "values": {"formation_energy_eV_per_atom": -0.63, "energy_above_hull_meV_per_atom": 71, "cohesive_energy_eV_per_atom": 4.8, "band_gap_eV": 0.0, "states_at_fermi_level_per_eV_per_atom": 0.25, "unenhanced_sommerfeld_coefficient_mJ_per_K2_per_mol_of_atoms": 0.58, "density_g_per_cm3": 5.67, "volume_Å3_per_atom": 12.67, "magnetic_order": "ferromagnetic", "kind_of_order_is_decided_in_this_method": true, "net_moment_μB_per_formula_unit": 4.0, "formation_energy_with_spin_orbit_eV_per_atom": -0.622, "band_gap_with_spin_orbit_eV": 0.0, "states_at_fermi_level_with_spin_orbit_per_eV_per_atom": 0.27, "dimensions_of_bonding": 3, "is_polar": false, "nearest_neighbours_Å": {"Re–N": 1.86, "Mg–N": 2.08, "Mn–N": 2.09}, "neighbours": {"Mg": "4 N at 2.08 Å [MgN₄ tetrahedron, angles 104 to 112°]", "Mn": "4 N at 2.09 Å [MnN₄ tetrahedron, angles 106 to 116°]", "Re": "4 N at 1.86 Å [ReN₄ tetrahedron]", "N": "1 Re at 1.86 Å, 2 Mg at 2.08 Å and 1 Mn at 2.09 Å"}, "shortest_distances_of_other_pairs_Å": {"Mg–Mg": 3.27, "Mn–Re": 3.27, "Mg–Mn": 3.31, "Mg–Re": 3.31}, "lowest_mixture_of_other_formulas": [{"formula": "MgMnN2", "space_group": "R-3m", "share_of_atoms": 0.5, "formation_energy_eV_per_atom": -0.854, "structure_is_from": "the Materials Project"}, {"formula": "Mg4ReN5", "space_group": "P-1", "share_of_atoms": 0.312, "formation_energy_eV_per_atom": -0.832, "structure_is_from": "our own calculations"}, {"formula": "Re3N", "space_group": "P-6m2", "share_of_atoms": 0.125, "formation_energy_eV_per_atom": -0.103, "structure_is_from": "the Materials Project"}, {"formula": "N2", "space_group": "Pa-3", "share_of_atoms": 0.062, "formation_energy_eV_per_atom": -0.016, "structure_is_from": "the Materials Project"}], "energy_above_that_mixture_meV_per_atom": 71}, "structure": {"cell": {"a": 4.62, "c": 9.498}, "sites": [["Mg", "4d", 0, 0.5, 0.25], ["Mn", "2a", 0, 0, 0], ["Re", "2b", 0, 0, 0.5], ["N", "8i", 0.229, 0.229, 0.384]], "relaxed_in": "r²SCAN", "before_relaxation": {"source": "a calculated one from the Alexandria database", "space_group": "I-42m", "cell": {"a": 4.636, "c": 9.531}, "sites": [["Mg", "4d", 0, 0.5, 0.25], ["Mn", "2a", 0, 0, 0], ["Re", "2b", 0, 0, 0.5], ["N", "8i", 0.2325, 0.2325, 0.3853]]}}, "notes_on_the_results": {"notes": ["Through its 4 N, Mg shares corners with 4 Mg (Mg–N–Mg 104°), 4 Mn and 4 Re. Through its 4 N, Mn shares corners with 8 Mg and 4 Re. Through its 4 N, Re shares corners with 8 Mg and 4 Mn.", "The formation energy is relative to hcp Mg, antiferromagnetic δ-Mn (lower in r²SCAN than its usual form), hcp Re and N₂ molecules.", "The Mn ions lie on a symmetry axis and, by a rough count from the net moment, may have their d level partly filled. Uniform strains that split it led to no clearly lower state, but no run started from a Jahn–Teller distortion that alternates from ion to ion. So r²SCAN could have missed a gap that needs such a distortion, or an order of the orbitals or charges.", "It has no gap, as the valence and conduction bands overlap, by at least 0.31 eV.", "With spin–orbit coupling it has no gap, as the valence and conduction bands, of both spins together, overlap by at least 0.32 eV. Without it there is none, as they overlap by at least 0.31 eV. The two overlaps come from different k-points, so a change in them needn't all be the coupling's.", "Without a U, r²SCAN may turn an insulating nitride with moments into a metal: in our tests HSE06 opened a gap of over 0.3 eV in 12 of 40 such metals."]}, "run_times": {"relaxation_and_ground_state": ["The learned potential PET-OMat, first guess at the structure, which DFT may not use (8 atoms): 10 s on 4 vCPUs (Intel Xeon).", "r²SCAN single point, 14 runs (spin-polarised): from 7 s (8 atoms, 128 k-points, light settings) to 39 s (8 atoms, 1,024 k-points) on 4 vCPUs (Intel Xeon), summing to 3.9 min.", "r²SCAN single point, 5 runs (spin-polarised): from 17 s (16 atoms, 512 k-points) to 4.2 min (32 atoms, 256 k-points) on 16 vCPUs (Intel Xeon), summing to 6.2 min.", "r²SCAN relaxation, 3 runs (spin-polarised): from 11 s (8 atoms, 400 k-points, 6 steps) to 1.9 min (32 atoms, 120 k-points, 6 steps) on 16 vCPUs (Intel Xeon), summing to 2.5 min.", "r²SCAN single point with band energies, 2 runs (8 atoms, 1,024 k-points, spin-polarised): 24 s (bands at 199 k-points) and 34 s (bands at 627 k-points) on 16 vCPUs (Intel Xeon).", "r²SCAN single point with band energies, 3 runs (8 atoms, 1,024 k-points, spin-polarised): from 22 s (bands at 13 k-points) to 41 s (bands at 16 k-points) on 4 vCPUs (Intel Xeon), summing to 97 s.", "r²SCAN single point with density of states (8 atoms, 243 k-points, 1,944-point k-mesh for the density of states, spin-polarised): 17 s on 16 vCPUs (Intel Xeon).", "r²SCAN+SOC single point with density of states (8 atoms, 243 k-points, 1,944-point k-mesh for the density of states): 32 s on 16 vCPUs (Intel Xeon).", "r²SCAN+SOC single point with band energies (8 atoms, 243 k-points, bands at 19 k-points): 12 s on 16 vCPUs (Intel Xeon).", "Together these used 3.2 vCPU-hours."]}}